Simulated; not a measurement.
{"formula": "Ba2Ag2NpS5", "space_group": "C2/m", "property": "refractive index and optical absorption", "method": {"name": "r²SCAN+rVV10 by independent particles, moved to HSE06's gap, without excitons, local fields, phonons or spin–orbit coupling", "program": "dft", "known_error": "We have no test on magnets, and in our tests on 54 other crystals with direct gaps over 1.2 eV, it missed the refractive index measured below the gap by 3% on average."}, "notes": ["Spin–orbit coupling, which is left out, splits a partly filled f shell, and may change the gap and this spectrum markedly.", "The onsets share the error of HSE06's gap. We have no test on such magnets, and in our tests on four magnetic dioxides of actinides HSE06 missed the measured gap by 0.3 eV on average.", "Coordinates of k are in the reciprocal axes of the conventional cell.", "The remaining notes are on the crystal's structure and ground state.", "A partly filled 5f shell has several states in r²SCAN, and a calculation can end in one that is up to 0.1 eV per atom above the lowest, with another gap and another ranking of the magnetic orders.", "The ground state's moments on neptunium are the spins alone, without the orbital moments that spin–orbit coupling brings. The real moments on neptunium, and their order, may be quite different, or they may vanish.", "r²SCAN puts the filled 5f levels of neptunium too high and the empty ones too low, so the real gap may be much wider than r²SCAN's.", "r²SCAN+rVV10 can choose the wrong magnetic order, or give one to a crystal that really has none."], "caution": "Some of these results are doubtful; see the notes after them.", "values": {"refractive_index_at_long_wavelengths": 2.45, "electronic_permittivity": 6.02, "refractive_index_at_589_nm": 2.71, "refractive_index_at_589_nm_by_polarisation": {"at 5° from a": 2.63, "along b": 2.71, "nearly perpendicular to the ab plane": 2.79}, "birefringence_at_long_wavelengths": 0.089, "birefringence_at_589_nm": 0.166, "abbe_number": null, "onset_of_direct_absorption_at_1_per_μm_eV": 2.25, "onset_above_band_gap_eV": 0.6, "onset_of_direct_absorption_at_10_per_μm_eV": 2.79, "direct_absorption_at_589_nm_per_μm": 0.33, "efficiency_of_an_ideal_solar_cell_0.5_μm_thick_by_direct_absorption_percent": 13.1}, "structure": {"cell": {"a": 13.854, "b": 4.179, "c": 9.883, "beta": 118.88}, "sites": [["Ag", "4i", 0.422, 0, 0.6811], ["Ba", "4i", 0.1672, 0, 0.7224], ["Np", "2a", 0, 0, 0], ["S", "2d", 0, 0.5, 0.5], ["S", "4i", 0.1663, 0, 0.2896], ["S", "4i", 0.3911, 0, 0.0565]], "relaxed_in": "r²SCAN+rVV10", "starting_structure": "a guess, made by putting other elements into another crystal's structure, and relaxing or resizing it with learned potentials"}, "ground_state": {"method": "r²SCAN+rVV10", "program": "dft", "energy_above_hull_meV_per_atom": 0, "magnetic_order": "ferromagnetic", "kind_of_order_is_decided_in_this_method": false}, "notes_on_the_results": {"notes": ["Every transition is moved up by 0.99 eV, which makes the least direct gap 2.06 eV, as in HSE06. The band gap in HSE06 is 1.65 eV, and without phonons nothing is absorbed between the two.", "The transition across r²SCAN+rVV10's least direct gap, at the zone-boundary point k = (0.5, 0.5, −0.5), is forbidden or nearly so: its Kane energy 2|p|²/m is under 0.01 eV. The first transition at that point whose mean Kane energy is 1 eV or more lies 2.00 eV higher.", "Some polarisation reaches 1 per μm at 2.12 eV, and at 2.29 eV all of them do, a spread of 0.17 eV. The first polarisation lies at 40° from a and the last at 23° from a, 63° apart.", "Up to 9 eV, the mean ε₂, smoothed by 0.1 eV, has peaks of 7.3 at 6.2 eV and 6.5 at 8.1 eV.", "Light of 589 nm lies above the direct gap, so the index there is the real part of a complex one, which we haven't tested and which can change fast with the wavelength. The mean index rises by 0.1484 from 656 to 486 nm, for an Abbe number of 11.5, which doesn't count, since the crystal absorbs at or near those wavelengths.", "The mean indices, the absorption, its onsets and the efficiency are from n and k averaged over the three principal polarisations, whose permittivities are the eigenvalues of the complex tensor. The electronic permittivity is the mean of those eigenvalues in the static limit, and so needn't be the mean index squared. At 589 nm the three polarisations have indices of 2.63, 2.71 and 2.79, and coefficients 4πk/λ of 0.50, 0.02 and 0.46 per μm. The onsets that are given for single polarisations are for linear ones, which needn't be these. Where the polarisations differ much, a real film or powder can be far from their mean, depending on its grains' size and orientation.", "Sunlight (AM1.5G) offers 24.1 mA/cm² above the band gap of 1.65 eV, of which a film 500 nm thick on a mirror, with no reflection at its front, absorbs 10.7 by direct transitions. With only the radiative loss of a perfect absorber with that gap, a film's efficiency would be 13.1%. With so indirect a gap a real film also absorbs with a phonon's help, as silicon does, and could be far more efficient.", "A first run for the transitions at the least direct gap, which isn't listed, settled in another electronic state. It was repeated from the ground state's saved density, and its time includes finding that density again. That density is from an SCF without the optical output, with a smearing of 0.05 eV, starting moments of up to 2.98 μB (the ground state's reach 2.98) and the setting mixing: {negative_modes: turned}. The listed iterations are the optical run's alone. In a magnet one shift for all transitions is crude, and those within an ion's own shell, which colour many such crystals, are missing. With Np, spin–orbit coupling could lower the edge by anything from almost nothing to about 1.2 eV, and no value from this spectrum is corrected for that. If p, d or f levels of Np form a band edge, spin–orbit coupling mixes them, which can brighten a weak or forbidden transition, though not one that parity forbids, and can shrink the spread between polarisations. r²SCAN+rVV10 misplaces the f levels of Np, so the transitions from or to them are unreliable.", "The remaining notes are on the crystal's structure and ground state.", "The magnetic order is undecided, since the lowest states are too close to rank with confidence.", "The magnetic order is in doubt, since the runs that ranked the orders may have filled the orbitals differently.", "A run with spin–orbit coupling can settle in several states, so it was started both afresh and from the saved density of a run without the coupling. The start from the density gives the values with the coupling, since it ended 126 meV per Np atom below the fresh start, which had a gap of 0.81 eV. These starts can't rule out a still lower state. Each run that read the density was on the DFT code, and its time includes a repeat of the run that saved it."]}, "run_times": {"this_property": ["HSE06 single point with band energies, 2 runs (10 atoms, 30 k-points, bands at 5 k-points, spin-polarised): 4.0 to 9.6 min each on 16 vCPUs.", "PBEsol+U single point, 2 runs (10 atoms, 16 k-points, spin-polarised): 12 to 30 s each on 4 vCPUs (Intel Xeon).", "PBEsol+U search for the lowest filling of the orbitals (10 atoms, 16 k-points, spin-polarised, light settings): 2.2 min on 4 vCPUs (Intel Xeon).", "r²SCAN+rVV10 single point with independent-particle optics, 2 runs (10 atoms, 144 k-points, spin-polarised): 2.9 min (1 k-point for the optics, 38 empty bands) and 6.1 min (68 empty bands, k·p interpolation between the k-points) on 16 vCPUs.", "Together these used 6.2 vCPU-hours."]}}